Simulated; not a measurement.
{"formula": "Pd4Zn2InSn", "space_group": "P4/mmm", "property": "plasma frequency and Fermi velocity", "method": {"name": "r²SCAN", "program": "The DFT code and BoltzTraP2 26.3.1", "known_error": "In our tests on 28 metals, its plasma frequencies missed the measured ones by 13% in the median and were mostly too high, most of all in the magnets Fe and FeSn, at 1.7 and 2.6 times the measured."}, "notes": ["BoltzTraP2 interpolated the bands from 990 irreducible k-points. The sums over the Fermi surface are at 300 K, without spin–orbit coupling. The plasma frequency is Drude's, unscreened. All electrons are taken to have one mean free path λ, which isn't calculated. Correlations that make electrons heavier are left out."], "values": {"plasma_frequency_eV": 7.35, "rms_fermi_velocity_1e5_m_per_s": 9.96, "resistivity_times_mean_free_path_1e-16_ohm_m2": 9.26, "lowest_plasma_frequency_eV": 7.03, "highest_plasma_frequency_eV": 7.5, "resistivity_times_mean_free_path_along_best_axis_1e-16_ohm_m2": 8.92, "resistivity_times_mean_free_path_along_worst_axis_1e-16_ohm_m2": 10.0}, "structure": {"cell": {"a": 4.491, "c": 6.283}, "sites": [["Pd", "4i", 0, 0.5, 0.2469], ["Zn", "1a", 0, 0, 0], ["Zn", "1d", 0.5, 0.5, 0.5], ["In", "1b", 0, 0, 0.5], ["Sn", "1c", 0.5, 0.5, 0]], "relaxed_in": "r²SCAN", "starting_structure": "a calculated one from the Open Quantum Materials Database"}, "ground_state": {"method": "r²SCAN", "program": "dft", "energy_above_hull_meV_per_atom": 47, "magnetic_order": "none"}, "notes_on_the_results": {"notes": ["The plasma frequency is 7.50 eV in the ab plane and 7.03 along c, with a root mean square of 7.35. On their own k-mesh, these sums have 0.33 states per eV and atom at the Fermi level.", "The resistivity times λ is 8.92 × 10⁻¹⁶ Ω m² in the ab plane and 10.0 along c, with a harmonic mean of 9.26."]}, "run_times": {"this_property": ["r²SCAN single point with band energies, 2 runs (8 atoms, 360 k-points): 14 s (bands at 72 k-points) and 16 s (bands at 168 k-points) on 4 vCPUs (AMD EPYC).", "r²SCAN single point with band energies, 5 runs (8 atoms, 360 k-points): from 8 s (bands at 396 k-points) to 18 s (bands at 990 k-points) on 16 vCPUs (AMD EPYC), summing to 68 s.", "BoltzTraP2, band interpolation and Boltzmann transport, 4 runs (8 atoms, 6 bands): from 13 s (72 irreducible k-points) to 22 s (990 irreducible k-points) on 4 vCPUs (AMD EPYC), summing to 66 s.", "Together these used 25 vCPU-minutes."]}}